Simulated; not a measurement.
{"formula": "YMgAu2", "space_group": "Fm-3m", "property": "surface energy and work function", "of": {"face": "(1 1 1)", "terminations": ["Mg, with Au at 1.00 Å beneath it as cut", "Au, with Y at 1.00 Å beneath it as cut"]}, "method": {"name": "r²SCAN on a slab", "program": "dft", "known_error": "In our r²SCAN tests, work functions were 0.2 eV too low on average and up to 0.7 (37 faces of 16 crystals), and five elements' mean surface energies within 21% of measurement; compounds' are untested."}, "notes": ["The surface stress is rough: in our test on one face of a metal, it went from 0.8 to 1.9 N/m with the mesh and the thickness.", "The cut breaks 19.4 Mg–Au (2.99 Å), 14.6 Au–Au (3.45 Å), 14.6 Y–Mg (3.45 Å) and 9.7 Y–Au (2.99 Å) bonds per nm², for the two new faces together.", "The slab's two sides differ, so its energy and stress are their means, and any pair of numbers is in the order of the terminations.", "The slab is bare and stoichiometric. A learned potential (PET-OMat) chose its cut and starting positions, from which r²SCAN relaxed it, with its middle held. A reconstruction may have been missed, and no other thickness was tried.", "The values leave out spin–orbit coupling."], "caution": "The crystal's structure or ground state is in some doubt; see the notes after the results.", "structure": {"cell": {"a": 6.897}, "sites": [["Y", "4a", 0, 0, 0], ["Mg", "4b", 0.5, 0.5, 0.5], ["Au", "8c", 0.25, 0.25, 0.25]], "relaxed_in": "r²SCAN", "starting_structure": "a calculated one from the Materials Project", "slab": {"atoms": 16, "thickness_A": 15.9, "surface_cell": {"a": 4.88, "b": 4.88, "gamma": 120.0}}}, "values": {"mean_surface_energy_J_per_m2": 1.1, "work_function_eV": [3.61, 3.81], "mean_tensile_surface_stress_averaged_over_directions_N_per_m": 0.4, "outer_atoms_move_out_from_slab_middle_A": [{"Mg": -0.19}, {"Au": -0.41}]}, "ground_state": {"method": "r²SCAN", "program": "dft", "energy_above_hull_meV_per_atom": 9, "magnetic_order": "none"}, "notes_on_the_results": {"notes": ["Another cut of this face gives 1.12 J/m².", "The remaining notes are on the crystal's structure and ground state.", "The crystal lies 9 meV per atom above another structure of this formula, one from OQMD in space group P6_3/mmc."]}, "run_times": {"this_property": ["The learned potential PET-OMat, first guess at the structure, which DFT may not use (4 atoms): 7 s on 4 vCPUs (Intel Xeon).", "The learned potential PET-OMat, screening and relaxations of candidate slabs, 3 runs (at most 112 atoms): from 39 s (1 face) to 74 s (8 faces) on 16 vCPUs (AMD EPYC), summing to 2.6 min.", "r²SCAN relaxation in a fixed cell, 5 runs (cell with vacuum): from 10 s (16 atoms, 64 k-points, 4 steps) to 43 s (32 atoms, 40 k-points, 4 steps) on 16 vCPUs, summing to 2.3 min.", "r²SCAN single point, 6 runs: from 16 s (16 atoms, 144 k-points, cell with vacuum) to 42 s (32 atoms, 84 k-points, cell with vacuum) on 16 vCPUs (AMD EPYC), summing to 2.8 min.", "r²SCAN single point, 3 runs (4 atoms): from 29 s (2,448 k-points) to 60 s (2,592 k-points) on 4 vCPUs (AMD EPYC), summing to 2.0 min.", "Together these used 2.2 vCPU-hours.", "These runs were for 5 cuts of its faces together."]}}